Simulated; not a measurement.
{"formula": "Y6CoSn2", "space_group": "Imm2", "property": "magnetic ground state among collinear orders", "method": {"name": "r²SCAN", "program": "dft", "known_error": "On metals of V to Ni other than oxides and halides in our tests, it told rightly whether a magnet has a net moment or is an antiferromagnet in 82 of 96, made strong magnets' net moments 14% too large on average, and gave moments to 13 of 22 that have no magnetic order. Its competing phases and elements may have used any of our builds. Put on one zero, their energies agreed within 0.13 meV per atom in nine of ten, but about one magnetic run in fifty ended in another state."}, "notes": ["The moments are spins alone, and a site's is that within a sphere whose radius is about 0.4 of its atom's shortest bond.", "A label such as Y2 counts that element's sites, in the structure's order.", "The values with spin–orbit coupling rest on a further run, with no atom moved and the spins started along c. All the others leave it out.", "The polarisation is averaged over about 0.1 eV.", "Moments that are too large can reverse the polarisation's sign, as they do in iron.", "r²SCAN puts the magnetic metals Cr, Fe and Co too low in energy beside many of their compounds, so one that has been made can seem unstable, most of all where that element is among its competing phases.", "In our tests r²SCAN made most magnetic metals' net moments too large, a few by over half. A weak moment can be several times too large, and even a large one may not be real."], "caution": "Some of these results are doubtful; see the notes after them.", "structure": {"cell": {"a": 8.45, "b": 14.17, "c": 8.281}, "sites": [["Y", "2a", 0, 0, 0], ["Y", "2b", 0, 0.5, 0.4481], ["Y", "4c", 0.2346, 0, 0.6258], ["Y", "4d", 0, 0.2003, 0.5607], ["Y", "4d", 0, 0.2992, 0.0984], ["Y", "8e", 0.227, 0.3812, 0.7579], ["Co", "2a", 0, 0, 0.3662], ["Co", "2b", 0, 0.5, 0.9402], ["Sn", "8e", 0.2407, 0.1679, 0.8804]], "relaxed_in": "r²SCAN", "starting_structure": "a calculated one from the Alexandria database"}, "values": {"magnetic_order": "ferrimagnetic", "kind_of_order_is_decided_in_this_method": true, "net_moment_μB_per_formula_unit": 2.12, "magnetisation_T": 0.1, "site_moments_μB": {"Y2": 0.4, "Y1": 0.05, "Y4": 0.14, "Y5": 0.2, "Y3": 0.08, "Y6": 0.13, "Co2": -1.4, "Co1": 1.35, "Sn": -0.06}, "spin_polarisation_at_fermi_level_percent": 65, "with_spin_orbit": {"sizes_of_spin_moments_μB": {"Y": {"from": 0.05, "to": 0.4}, "Co": 1.36}, "net_spin_moment_μB_per_formula_unit": 2.12}, "without_it_on_the_same_k_points": {"sizes_of_spin_moments_μB": {"Y": {"from": 0.05, "to": 0.4}, "Co": 1.37}, "net_spin_moment_μB_per_formula_unit": 2.11}}, "ground_state": {"method": "r²SCAN", "program": "dft", "energy_above_hull_meV_per_atom": 52}, "notes_on_the_results": {"notes": ["By their coarse meshes of k-points, the list's energies can be several meV off.", "The crystal's relaxation began in space group P-62m with 9 atoms in the primitive cell, and didn't keep that symmetry.", "Spins are opposed in all of the Co1–Co2 pairs at 4.27 Å.", "This is the lowest state found from ten collinear starts. The list's distances and energies, per Co, are from rougher runs with fewer k-points, on one structure from earlier in the search, far from the final one. With the two compared states relaxed and with the full k-points, this state lies 138 meV per Co below parallel spins.", "By our own fit to the orders' energies, the couplings compete. So a non-collinear order, which this search leaves out, is likely to be lower.", "This order ends lower than in the list, after a relaxation that shifts atoms by up to 0.48 Å."]}}